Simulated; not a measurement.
{"formula": "BaSrAs", "space_group": "P3m1", "property": "electric field gradients and quadrupole couplings", "method": {"name": "r²SCAN+rVV10", "program": "dft", "known_error": "In our tests on 74 crystals, 83 quadrupole couplings of various elements lay typically 10% from the measured ones, and within 25% four times in five, though small ones can be far off."}, "notes": ["The gradients are for atoms at rest. Vzz is the tensor's principal value of largest size. A coupling is the size of eQVzz/h, for the isotope's tabulated quadrupole moment Q (Stone, IAEA, INDC(NDS)-0833, 2021)."], "caution": "Some of these results are doubtful; see the notes after them.", "values": {"sites": {"Ba": {"Vzz_1e21_V_per_m2": -2.39, "asymmetry": 0.0, "isotope": "137Ba", "quadrupole_coupling_size_MHz": 13.6, "highest_NQR_line_MHz": 6.81}, "Sr": {"Vzz_1e21_V_per_m2": 1.68, "asymmetry": 0.0, "isotope": "87Sr", "quadrupole_coupling_size_MHz": 12.4, "highest_NQR_line_MHz": 2.06}, "As": {"Vzz_1e21_V_per_m2": 3.53, "asymmetry": 0.0, "Vzz_axis": "along c", "isotope": "75As", "quadrupole_coupling_size_MHz": 26.6, "highest_NQR_line_MHz": 13.3}}}, "structure": {"cell": {"a": 4.625, "c": 7.856}, "sites": [["Ba", "1a", 0, 0, 0], ["Sr", "1b", "1/3", "2/3", 0.4249], ["As", "1c", "2/3", "1/3", 0.2257]], "relaxed_in": "r²SCAN+rVV10", "starting_structure": "a calculated one from the Alexandria database"}, "ground_state": {"method": "r²SCAN+rVV10", "program": "dft", "energy_above_hull_meV_per_atom": 104, "magnetic_order": "none", "kind_of_order_is_decided_in_this_method": false}, "notes_on_the_results": {"notes": ["By Löwdin's projections, As's p orbital along the axis of Vzz holds 1.37 electrons, and the two across it 1.37 each on average. These counts move charge from anions to cations, so they compare only between sites with like neighbours, and to about 0.03 electron. In our tests an imbalance of under 0.2 electron followed the gradient poorly.", "At Ba and Sr, a coarser mesh of k-points may change the gradient by up to a quarter, or by 0.04 × 10²¹ V/m² where it is small.", "The remaining notes are on the crystal's structure and ground state.", "The magnetic order is undecided, since the lowest states are too close to rank with confidence."]}, "run_times": {"this_property": ["r²SCAN+rVV10 single point with electric field gradients, 2 runs (3 atoms): 12 s (3,300 k-points) and 25 s (8,820 k-points) on 16 vCPUs (AMD EPYC).", "r²SCAN+rVV10 single point (3 atoms, 1,944 k-points): 27 s on 4 vCPUs (Intel Xeon).", "Together these used 12 vCPU-minutes."]}}